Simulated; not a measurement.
{"formula": "CsCrP2Se7", "space_group": "C2", "property": "refractive index and optical absorption", "method": {"name": "r²SCAN+rVV10 by independent particles, moved to HSE06's gap, without excitons, local fields, phonons or spin–orbit coupling", "program": "dft", "known_error": "We have no test on magnets, and in our tests on 54 other crystals with direct gaps over 1.2 eV, it missed the refractive index measured below the gap by 3% on average."}, "notes": ["In a magnet one shift for all transitions is crude, and those within an ion's own shell, which colour many such crystals, are missing.", "HSE06 can open a false gap in a magnetic chalcogenide, pnictide or intermetallic compound of V, Cr, Fe, Co or Ni that is really a metal, or make a real gap far too wide: in one of our tests three times the measured one.", "The onsets share the error of HSE06's gap. In our tests on 44 magnetic insulators of 3d metals, HSE06 missed the measured gap, mostly an edge of absorption, by 0.7 eV on average, and was usually too wide.", "The remaining notes are on the crystal's structure and ground state.", "Without a U, the gap in r²SCAN+rVV10 of a compound with moments on an open d shell can be several times too narrow.", "r²SCAN+rVV10 can choose the wrong magnetic order, or give one to a crystal that really has none."], "structure": {"cell": {"a": 9.108, "b": 10.057, "c": 6.92, "beta": 97.65}, "sites": [["Cs", "2a", 0, 0, 0], ["Cr", "2b", 0, 0.5835, 0.5], ["P", "4c", 0.2005, 0.2339, 0.5754], ["Se", "2b", 0, 0.0952, 0.5], ["Se", "4c", 0.1405, 0.4121, 0.7255], ["Se", "4c", 0.1551, 0.6077, 0.2233], ["Se", "4c", 0.1791, 0.7545, 0.6759]], "relaxed_in": "r²SCAN+rVV10", "starting_structure": "a calculated one from the Open Quantum Materials Database"}, "values": {"refractive_index_at_long_wavelengths": 2.5, "electronic_permittivity": 6.23, "refractive_index_at_589_nm": 2.77, "refractive_index_at_589_nm_by_polarisation": {"perpendicular to the ab plane": 2.52, "along b": 2.84, "along a": 2.94}, "birefringence_at_long_wavelengths": 0.254, "birefringence_at_589_nm": 0.42, "abbe_number": null, "onset_of_direct_absorption_at_1_per_μm_eV": 2.49, "onset_above_band_gap_eV": 0.07, "onset_of_direct_absorption_at_10_per_μm_eV": 2.69, "direct_absorption_at_589_nm_per_μm": 0, "efficiency_of_an_ideal_solar_cell_0.5_μm_thick_by_direct_absorption_percent": 12.7}, "ground_state": {"method": "r²SCAN+rVV10", "program": "dft", "energy_above_hull_meV_per_atom": 0, "magnetic_order": "antiferromagnetic"}, "notes_on_the_results": {"notes": ["Every transition is moved up by 0.69 eV, which makes the least direct gap 2.42 eV, as in HSE06. That is also its band gap.", "The transition across r²SCAN+rVV10's least direct gap is weak: its Kane energy 2|p|²/m is 0.42 eV, as a mean over polarisations. The first transition at that point whose mean Kane energy is 1 eV or more lies 0.22 eV higher.", "Some polarisation reaches 1 per μm at 2.43 eV, and at 2.64 eV all of them do, a spread of 0.20 eV. The first polarisation lies perpendicular to the bc plane and the last at 9° from c, 83° apart.", "Up to 9 eV, the mean ε₂, smoothed by 0.1 eV, has peaks of 5.3 at 3.4 eV, 6.7 at 4.4 eV and 5.9 at 7.7 eV.", "The mean index rises by 0.4903 from 656 to 486 nm, for an Abbe number of 3.6, which doesn't count, since the crystal absorbs at or near those wavelengths.", "Sunlight (AM1.5G) offers 7.2 mA/cm² above the band gap of 2.42 eV, of which a film 500 nm thick on a mirror, with no reflection at its front, absorbs 6.5. With only the radiative loss of a perfect absorber with that gap, a film's efficiency would be 12.7%."]}, "run_times": {"this_property": ["HSE06 single point with band energies (22 atoms, 12 k-points, bands at 3 k-points, spin-polarised): 2.3 min on 16 vCPUs (Intel Xeon).", "r²SCAN+rVV10 single point with independent-particle optics (22 atoms, 4×4×4 k-mesh, 266 bands, k·p interpolation between the k-points, spin-polarised): 6.9 min on 16 vCPUs (Intel Xeon).", "r²SCAN+rVV10 single point with independent-particle optics (22 atoms, 4×4×4 k-mesh, 1 k-point for the optics, 51 empty bands, spin-polarised): 2.1 min on 16 vCPUs (AMD EPYC).", "Together these used 3.0 vCPU-hours."]}}